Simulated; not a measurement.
{"formula": "Ba3SrZn2W2O12", "space_group": "R3m", "property": "point defect", "of": {"defect": "V on Zn's site", "site": ["Zn", "3a", 0, 0, 0.1246]}, "method": {"name": "DD-RSH-CAM supercell at one k-point, with the atoms held where r²SCAN left them after a search in PBEsol, and corrected for its size", "program": "Our DFT code for the hybrid's energies, with VASP 6.6.1 for the search and the defect's orbitals, our DFT code for the band gap and the permittivities, and pydefect 0.10.1 for the correction", "known_error": "Only four levels of V to Ni in semiconductors were checked, which were 0.5 eV from measured ones on average and up to 1.2. Those checks against measurement, and any on this hybrid's levels in the notes, took its energies from VASP, and weren't repeated with our DFT code's, which are used here."}, "notes": ["Where V has a partly filled d or f shell, its levels are less sure, since its structures and spins come from semilocal functionals, and a hybrid too can misplace such a shell.", "Only the nearest neighbours are listed, so longer bonds may be left out.", "The remaining notes are on the crystal's structure and ground state.", "In a wide-gap oxide of Ti, V, Nb, Ta, Mo or W, the gap in r²SCAN is typically 0 to 15% below the measured edge of absorption, by our tests."], "caution": "Some of these results are doubtful; see the notes after them.", "structure": {"cell": {"a": 5.716, "c": 27.984}, "sites": [["Ba", "3a", 0, 0, 0], ["Ba", "3a", 0, 0, 0.2499], ["Ba", "3a", 0, 0, 0.4997], ["Sr", "3a", 0, 0, 0.7498], ["Zn", "3a", 0, 0, 0.1246], ["Zn", "3a", 0, 0, 0.6251], ["W", "3a", 0, 0, 0.3756], ["W", "3a", 0, 0, 0.8739], ["O", "9b", 0.1576, 0.8424, 0.8339], ["O", "9b", 0.1599, 0.8401, 0.3362], ["O", "9b", 0.1745, 0.8255, 0.0816], ["O", "9b", 0.1748, 0.8252, 0.5806]], "relaxed_in": "r²SCAN", "starting_structure": "a calculated one from the Materials Project"}, "values": {"host_band_gap_eV": 5.56, "stable_charges": [3, 2, 1, 0], "further_charges_may_be_stable": true, "transition_levels": [{"charges": "+3/+2", "above_valence_band_eV": 2.23, "below_conduction_band_eV": 3.33}, {"charges": "+2/+1", "above_valence_band_eV": 2.94, "below_conduction_band_eV": 2.63}, {"charges": "+1/0", "above_valence_band_eV": 4.51, "below_conduction_band_eV": 1.05}]}, "ground_state": {"method": "r²SCAN", "program": "our DFT code", "energy_above_hull_meV_per_atom": 6, "magnetic_order": "none"}, "notes_on_the_results": {"notes": ["Charges from +3 to −3 were calculated, in a supercell of 60 atoms whose images lie 9.9 Å apart. There, at one mean-value k-point, away from Γ, VASP relaxed 37 defect structures with PBEsol, and then, with r²SCAN, the best at each charge that the defect held. A relaxation stops, often at its first step in the second functional, once it is predicted to gain under 4 meV more in the first or 8 meV in the second, and that gain is counted. One that runs out of steps may have up to 50 meV left. The size correction (after Kumagai and Oba) uses a static permittivity of 34 to 36 by axis. Of two sites it is on the one that is lowest at a charge of +3, by 0.18 eV in PBEsol. Its other charges were started only there, and on another site its levels may differ.", "VASP then ran DD-RSH-CAM on five of the defect's structures and on the perfect cell, with the atoms held. Those are the states that were stable in r²SCAN or might become so, with any other spin that lay lowest in PBEsol but that neither of the two could hold, and the hybrid hasn't tested any other charge. The valence-band top is the perfect cell's highest level, moved by r²SCAN's step from its k-point to the true top, and the gap of 5.6 eV is DD-RSH-CAM's by our DFT code. These values leave out spin–orbit coupling, which narrows the ground state's gap by 0.09 eV. DD-RSH-CAM's share of exact exchange falls from 100% at short range to 22% at long range, which is the inverse of the crystal's electronic permittivity, and is half way between at 0.3 Å. Where a band edge is made of d levels whose shell isn't full, DD-RSH-CAM's gap can be far too wide: by 1 to 3 eV in the monoxides from MnO to NiO (Liu et al., 2020, J. Phys.: Condens. Matter 32, 015502). In our tests it is 0.7 eV too wide in TiO₂, whose shell is empty, and in LiCoO₂, whose cobalt has no moment, it is 6.5 eV where HSE06 gives 4.2. Our DFT code then ran each of VASP's DD-RSH-CAM supercells again, with its own PAW files, starting from VASP's spins, and sought no other spin. The hybrid's energies and forces, the potentials for its size corrections and the perfect cell's levels are all our DFT code's. VASP's runs give only the shapes and heights of the defect's orbitals, which decide whether a state counts, and the atoms' shares of the spin.", "The study in r²SCAN has these doubts. At a charge of −3, but for the move of the conduction-band bottom to HSE06's, electrons are bound hardly more deeply than in the perfect crystal, if at all, and may lie on the host. So that charge isn't counted. Whether a charge more negative than 0 is stable isn't known, since that turns on an energy that this method can't give. The hybrid ran only on its structures, so a level beside a charge of −3 isn't settled here either.", "As the Fermi level rises through the gap, the defect's charge goes from +3 to +2, then +1, then 0. (+3/+2) lies 2.23 eV above the valence-band top and 3.33 eV below the conduction-band bottom. (+2/+1) lies 2.94 eV above the valence-band top and 2.63 eV below the conduction-band bottom. (+1/0) lies 4.51 eV above the valence-band top and 1.05 eV below the conduction-band bottom. No negative state was found to be stable in the gap.", "At a charge of +3, it has 6 O at 1.87 to 1.99 Å, where Zn had 6 O at 2.11 Å. At a charge of +2, with one unpaired electron and 85% of the atoms' spin on one V, it has 6 O at 1.88 to 2.06 Å, where Zn had 6 O at 2.11 Å. At a charge of +1, with two unpaired electrons and 96% of the atoms' spin on one V, it has 6 O at 2.00 to 2.06 Å, where Zn had 6 O at 2.11 Å. At a charge of 0, with three unpaired electrons and 83% of the atoms' spin on one V, it has 6 O at 2.06 Å, where Zn had 6 O at 2.11 Å.", "At a charge of +3, DD-RSH-CAM leaves a force of 2.0 eV/Å, net of any in the perfect cell, on an atom, so that state might gain up to some tenths of an eV by relaxing."]}, "run_times": {"this_property": ["Our DFT code, r²SCAN DFPT permittivity and Born charges with their ground state (20 atoms, 32 k-points, further k-points of its own for the field's response): 35 s on 4 vCPUs (AMD EPYC 9R45).", "Our DFT code, RPA@r²SCAN dielectric matrix at one q-point with its ground state (20 atoms, 4 k-points, 1,101 empty bands, 150 eV screening cutoff): 35 s on 16 vCPUs (Intel Xeon).", "Our DFT code, DD-RSH-CAM single point (20 atoms, 25 k-points): 45 s on 16 vCPUs (AMD EPYC).", "Our DFT code, DD-RSH-CAM's screened stand-in single point with band energies (20 atoms, 25 k-points, bands at 3 k-points): 50 s on 16 vCPUs (AMD EPYC).", "Our DFT code, r²SCAN single point (20 atoms, 32 k-points): 15 s on 4 vCPUs (Intel Xeon).", "Our DFT code, HSE06 single point with band energies (20 atoms, 25 k-points, bands at 3 k-points): 63 s on 16 vCPUs (AMD EPYC).", "Our DFT code, r²SCAN single point with band energies (20 atoms, 108 k-points, bands at 4 k-points): 24 s on 4 vCPUs (Intel Xeon).", "Our DFT code, r²SCAN DFPT Γ-point phonons, permittivity and Born charges with their ground state (20 atoms, 32 k-points, further k-points of its own for the field's response): 41 s on 16 vCPUs (AMD EPYC).", "pydefect, finite-size charge corrections, 47 runs: 2 to 4 s each on 4 vCPUs, summing to 1.9 min.", "Our DFT code, DD-RSH-CAM single point of a supercell, 6 runs (60 atoms, 1 k-point): from 1.8 min to 49 min on 4 vCPUs (Intel Xeon), summing to 99 min.", "Its runs, timed or not, include those on the perfect crystal, and the semilocal search for the defect's structures."]}}